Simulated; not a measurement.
{"formula": "Na4In3GaS8", "space_group": "R-3m", "property": "refractive index and optical absorption", "method": {"name": "r²SCAN by independent particles, moved to HSE06's gap, without excitons, local fields, phonons or spin–orbit coupling", "program": "dft", "known_error": "In our tests on 54 crystals with direct gaps over 1.2 eV, it missed the refractive index measured below the gap by 3% on average, while Abbe numbers were about a quarter too high, and absorption near the edge was often only half the measured."}, "notes": ["The onsets share the error of HSE06's gap. In our tests on 150 semiconductors to which it gave 1 to 4 eV, HSE06 missed the measured gap by 0.3 eV on average, and was up to about 1 eV too narrow in ionic ones.", "The remaining notes are on the crystal's structure and ground state.", "The gap in r²SCAN is typically 20 to 30% too narrow, by our tests."], "structure": {"cell": {"a": 7.545, "c": 19.862}, "sites": [["Na", "3a", 0, 0, 0], ["Na", "9e", 0.5, 0, 0], ["In", "9d", 0.5, 0, 0.5], ["Ga", "3b", 0, 0, 0.5], ["S", "6c", 0, 0, 0.2404], ["S", "18h", 0.1602, 0.8398, 0.5715]], "relaxed_in": "r²SCAN", "starting_structure": "a calculated one from the Alexandria database"}, "values": {"refractive_index_at_long_wavelengths": 2.36, "electronic_permittivity": 5.56, "refractive_index_at_589_nm": 2.48, "refractive_index_at_589_nm_by_polarisation": {"across c": 2.52, "along c": 2.39}, "birefringence_at_long_wavelengths": 0.111, "birefringence_at_589_nm": 0.136, "abbe_number": null, "onset_of_direct_absorption_at_1_per_μm_eV": 3.15, "onset_above_band_gap_eV": 0.78, "onset_of_direct_absorption_at_10_per_μm_eV": 4.05, "direct_absorption_at_589_nm_per_μm": 0, "efficiency_of_an_ideal_solar_cell_0.5_μm_thick_by_direct_absorption_percent": 4.3}, "ground_state": {"method": "r²SCAN", "program": "dft", "energy_above_hull_meV_per_atom": 43, "magnetic_order": "none"}, "notes_on_the_results": {"notes": ["Every transition is moved up by 0.53 eV, which makes the least direct gap 2.53 eV, as in HSE06. The band gap in HSE06 is 2.37 eV, and without phonons nothing is absorbed between the two. The calculated cell is nearly 4 copies of a smaller one, whose bands it folds together, so the least direct gap here may be an indirect gap of that smaller cell.", "The transition across r²SCAN's least direct gap, at Γ in this cell's folded zone, is forbidden or nearly so: its Kane energy 2|p|²/m is under 0.01 eV. The first transition at that point whose mean Kane energy is 1 eV or more lies 1.06 eV higher.", "Direct absorption that is under 1 per μm, but can still matter in a thick piece, begins at the least direct gap of 2.53 eV.", "The polarisations' onsets lie close together: their spread, from where one reaches 1 per μm to where all do, is 0.02 eV.", "Up to 10 eV, the mean ε₂, smoothed by 0.1 eV, has peaks of 9.2 at 5.5 eV, 9.6 at 6.6 eV and 8.2 at 8.4 eV.", "The mean index rises by 0.1037 from 656 to 486 nm, for an Abbe number of 14.3, which doesn't count, since the crystal absorbs at or near those wavelengths.", "Sunlight (AM1.5G) offers 7.9 mA/cm² above the band gap of 2.37 eV, of which a film 500 nm thick on a mirror, with no reflection at its front, absorbs 2.3 by direct transitions. With only the radiative loss of a perfect absorber with that gap, a film's efficiency would be 4.3%."]}, "run_times": {"this_property": ["HSE06 single point with band energies (16 atoms, 3×3×3 k-mesh, bands at 4 k-points): 11 s on 16 vCPUs (AMD EPYC).", "r²SCAN single point with independent-particle optics (16 atoms, 4×4×4 k-mesh, 131 bands, k·p interpolation between the k-points): 63 s on 4 vCPUs (Intel Xeon).", "r²SCAN single point with independent-particle optics (16 atoms, 4×4×4 k-mesh, 1 k-point for the optics, 26 empty bands): 14 s on 4 vCPUs (Intel Xeon).", "Together these used 8.1 vCPU-minutes."]}}